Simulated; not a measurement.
{"formula": "BaMoO4", "space_group": "Pnma", "property": "effective masses", "method": {"name": "r²SCAN without spin–orbit coupling or phonons, as the bare bands' conductivity masses, averaged over each edge's carriers at 300 K", "program": "The DFT code and BoltzTraP2 26.3.1"}, "notes": ["A carrier's mass is the harmonic mean over directions.", "The distance to the next band is the least at one k-point, among the states within 0.1 eV of the edge.", "Coordinates of k are in the reciprocal axes of the conventional cell.", "The remaining notes are on the crystal's structure and ground state.", "In a wide-gap oxide of Ti, V, Nb, Ta, Mo or W, the gap in r²SCAN is typically 0 to 15% below the measured edge of absorption, by our tests."], "caution": "Some of these results are doubtful; see the notes after them.", "values": {"electron_mass_mₑ": 6.5, "electron_masses_by_direction_mₑ": {"along b": 5.0, "along a": 6.0, "along c": 11}, "electron_density_of_states_mass_mₑ": 8.1, "effective_density_of_conduction_states_at_300_K_per_cm3": 5.8e+20, "conduction_bottom_at": "near k = (0, 0, 0.2)", "distance_to_the_next_conduction_band_eV": 0.0, "hole_mass_mₑ": 4.0, "hole_masses_by_direction_mₑ": {"along b": 1.7, "along a": 11, "along c": 12}, "hole_density_of_states_mass_mₑ": 5.0, "effective_density_of_valence_states_at_300_K_per_cm3": 2.8e+20, "valence_top_at": "Γ", "distance_to_the_next_valence_band_eV": 0.0}, "structure": {"cell": {"a": 9.087, "b": 5.952, "c": 7.575}, "sites": [["Ba", "4c", 0.1812, 0.25, 0.1612], ["Mo", "4c", 0.0551, 0.25, 0.6866], ["O", "4c", 0.1896, 0.25, 0.5201], ["O", "4c", 0.3752, 0.25, 0.9008], ["O", "8d", 0.0764, 0.0057, 0.8179]], "relaxed_in": "r²SCAN", "starting_structure": "a guess, made by putting other elements into another crystal's structure, and relaxing or resizing it with learned potentials"}, "ground_state": {"method": "r²SCAN", "program": "dft", "energy_above_hull_meV_per_atom": 41, "magnetic_order": "none"}, "notes_on_the_results": {"notes": ["The conduction band comes within 0.02 eV of its bottom at Γ too.", "The remaining notes are on the crystal's structure and ground state.", "The crystal lies 41 meV per atom above another structure of this formula, a measured one (COD 2300459) in space group I4_1/a."], "on_the_method": {"known_error": "We have no test on bands as narrow as its electrons' and holes', whose masses depend strongly on the functional, and whose real carriers often hop as small polarons."}}, "run_times": {"this_property": ["r²SCAN single point with band energies, 5 runs (24 atoms, 24 k-points): from 8 s (bands at 30 k-points) to 40 s (bands at 320 k-points) on 16 vCPUs (AMD EPYC), summing to 2.3 min.", "r²SCAN single point with band energies (24 atoms, 24 k-points, bands at 1 k-point): 11 s on 4 vCPUs (AMD EPYC).", "BoltzTraP2, band interpolation and Boltzmann transport (24 atoms, 21 bands, 427 irreducible k-points): 9 s on 4 vCPUs (Intel Xeon).", "Together these used 38 vCPU-minutes."]}}